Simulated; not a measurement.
{"formula": "BSb", "space_group": "F-43m", "property": "relaxed structure and ground state", "method": {"name": "PBE0", "program": "dft", "in_general": "The crystal is relaxed with density functional theory in a plane-wave PAW code, using PBE0, a hybrid functional with a quarter of exact exchange, with spin. DFT starts from a learned potential's guess (PET-MAD or PET-OMat) where that lies near the starting structure, and from the starting structure too where the guess goes far. A few collinear magnetic orders are tried wherever a moment survives, and the relaxation keeps the starting symmetry unless such an order lowers it. All this is at 0 K, for perfectly ordered crystals, without zero-point energy, spin–orbit coupling, a Hubbard U or long-range dispersion forces. Here r²SCAN relaxes each crystal first and searches its magnetic orders. PBE0 then relaxes it again on a coarser k-mesh, and its energy is corrected to the usual mesh by the change that r²SCAN shows between the two. In HSE06, where we tested it, that leaves an error of about 2 meV per atom in an insulator, and up to 20 in a metal. Where both functionals give a crystal no moments and a gap of over 0.15 eV, and r²SCAN shows that the coarser mesh displaces its structure, that is corrected in the same way.", "caveats": ["PBE0 is meant for wide gaps. In our tests, those that it put under 5 eV were 0.5 eV too wide on average, though ZnO's and AgCl's were a little too narrow."]}, "values": {"volume_Å3_per_atom": 17.82, "density_g_per_cm3": 6.18, "formation_energy_eV_per_atom": 0.287, "band_gap_eV": 1.87, "least_direct_gap_eV": 4.25, "magnetic_order": "none"}, "structure": {"cell": {"a": 5.224}, "sites": [["B", "4a", 0, 0, 0], ["Sb", "4c", 0.25, 0.25, 0.25]], "relaxed_in": "PBE0", "starting_structure": "a calculated one from the Materials Project", "before_relaxation": {"space_group": "F-43m", "cell": {"a": 5.282}, "sites": [["B", "4a", 0, 0, 0], ["Sb", "4c", 0.25, 0.25, 0.25]]}}, "notes_on_the_results": {"notes": ["Relaxed BSb: space group F-43m, 2 atoms in the primitive cell, 17.82 Å³ per atom, 6.18 g/cm³", "Neighbours: B has 4 Sb at 2.26 Å. Sb has 4 B at 2.26 Å [SbB₄ tetrahedron]. The shortest Sb–Sb distance is 3.69 Å.", "Formation energy: 0.287 eV per atom, from α-rhombohedral B (space group R-3m) and rhombohedral Sb (space group R-3m).", "Magnetism: no moments.", "r²SCAN had relaxed the crystal to 18.07 Å³ per atom.", "Band gap (PBE0): 1.87 eV, indirect, from Γ to X. The least direct gap is 4.25 eV, at Γ. On this structure r²SCAN's gap is 0.84 eV, and its least direct gap is 2.97 eV. PBE0 is meant for wide gaps. In our tests, those that it put under 5 eV were 0.5 eV too wide on average, though ZnO's and AgCl's were a little too narrow."]}, "run_times": {"this_calculation": ["The learned potential PET-MAD, first guess at the structure, which DFT may not use (2 atoms): 13 s on 4 vCPUs (AMD EPYC).", "r²SCAN single point, 4 runs (2 atoms): from 7 s (6×6×6 k-mesh, spin-polarised) to 13 s (1,024 k-points) on 4 vCPUs (Intel Xeon), summing to 42 s.", "r²SCAN relaxation (2 atoms, 8×8×8 k-mesh, 4 steps): 6 s on 4 vCPUs (Intel Xeon).", "PBE0 relaxation (2 atoms, 6×6×6 k-mesh, 4 steps): 35 s on 16 vCPUs (Intel Xeon).", "r²SCAN single point with band energies, 2 runs (2 atoms, 9×9×9 k-mesh): 13 s (bands at 12 k-points) and 15 s (bands at 132 k-points) on 4 vCPUs (Intel Xeon).", "PBE0 single point (2 atoms, 432 k-points): 8 s on 16 vCPUs (Intel Xeon).", "PBE0 single point with band energies, 2 runs (2 atoms, 432 k-points, bands at 1 k-point): 18 to 57 s each on 16 vCPUs (Intel Xeon).", "Together these used 37 vCPU-minutes."]}}